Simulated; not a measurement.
{"formula": "Ni6Ge2Si", "space_group": "P-62m", "property": "plasma frequency and Fermi velocity", "method": {"name": "r²SCAN", "program": "The DFT code and BoltzTraP2 26.3.1", "known_error": "In our tests on 28 metals, its plasma frequencies missed the measured ones by 13% in the median and were mostly too high, most of all in the magnets Fe and FeSn, at 1.7 and 2.6 times the measured."}, "notes": ["BoltzTraP2 interpolated the bands from 176 irreducible k-points. The sums over the Fermi surface are at 300 K, without spin–orbit coupling. The plasma frequency is Drude's, unscreened. All electrons are taken to have one mean free path λ, which isn't calculated. Correlations that make electrons heavier are left out."], "structure": {"cell": {"a": 6.167, "c": 3.154}, "sites": [["Ni", "3f", 0.2587, 0, 0], ["Ni", "3g", 0.6155, 0, 0.5], ["Ge", "2c", "1/3", "2/3", 0], ["Si", "1b", 0, 0, 0.5]], "relaxed_in": "r²SCAN", "starting_structure": "a calculated one from the Open Quantum Materials Database"}, "values": {"plasma_frequency_eV": 3.52, "rms_fermi_velocity_1e5_m_per_s": 4.62, "resistivity_times_mean_free_path_1e-16_ohm_m2": 18.7, "lowest_plasma_frequency_eV": 3.27, "highest_plasma_frequency_eV": 3.97, "resistivity_times_mean_free_path_along_best_axis_1e-16_ohm_m2": 14.2, "resistivity_times_mean_free_path_along_worst_axis_1e-16_ohm_m2": 22.2}, "ground_state": {"method": "r²SCAN", "program": "dft", "energy_above_hull_meV_per_atom": 0, "magnetic_order": "none"}, "notes_on_the_results": {"notes": ["The plasma frequency is 3.27 eV in the ab plane and 3.97 along c, with a root mean square of 3.52. On their own k-mesh, these sums have 0.26 states per eV and atom at the Fermi level.", "The resistivity times λ is 22.2 × 10⁻¹⁶ Ω m² in the ab plane and 14.2 along c, with a harmonic mean of 18.7."]}, "run_times": {"this_property": ["r²SCAN single point with band energies, 2 runs (9 atoms, 637 k-points): 20 s (bands at 80 k-points) and 29 s (bands at 176 k-points) on 4 vCPUs (AMD EPYC).", "r²SCAN single point with band energies (9 atoms, 637 k-points, bands at 320 k-points): 18 s on 16 vCPUs (AMD EPYC).", "BoltzTraP2, band interpolation and Boltzmann transport, 2 runs (9 atoms, 4 bands): 7 s (80 irreducible k-points) and 7 s (176 irreducible k-points) on 4 vCPUs (AMD EPYC).", "Together these used 9.0 vCPU-minutes."]}}